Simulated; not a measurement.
{"formula": "BaBiSe3", "space_group": "P2_12_12_1", "property": "relaxed structure and formation energy", "method": {"name": "r²SCAN+rVV10", "program": "dft", "known_error": "On compounds with a large volume per atom in our tests, it missed measured formation enthalpies by 0.06 eV per atom and volumes by 1.7% on average. Its competing phases and elements may have used one too. Put on one zero, their energies agreed within 0.13 meV per atom in nine of ten, but about one magnetic run in fifty ended in another state."}, "notes": ["The values with spin–orbit coupling rest on a further run, with no atom moved. All the others leave it out. In our tests on four compounds of Pb, formation energies lay 0.12 eV per atom below measured enthalpies on average without the coupling, and 0.03 below with it.", "The hull is built from a list of measured and predicted phases of these elements, in the same method. Most of those were relaxed by a learned potential and then loosely by DFT, which in a few left the potential's cell as it was.", "Without spin–orbit coupling, which lowers free atoms of Tl, Pb, Bi and Po, the cohesive energy is too high.", "A label such as Ba1 counts that element's sites, in the structure's order.", "The formation energy is relative to bcc Ba, rhombohedral Bi and trigonal Se.", "The relaxed crystal is itself among the listed phases, one from the Materials Project.", "Without spin–orbit coupling, the gap in r²SCAN+rVV10 of a compound of Pb, Bi or Po can be far wider than the real one, as it is in PbTe and Bi₂Te₃.", "With spin–orbit coupling a gap in r²SCAN+rVV10 is usually too narrow, so it needn't be nearer the real one than the gap without."], "caution": "Some of these results are doubtful; see the notes after them.", "values": {"formation_energy_eV_per_atom": -1.225, "energy_above_hull_meV_per_atom": 0, "cohesive_energy_eV_per_atom": 3.8, "band_gap_eV": 0.93, "gap_is_direct": false, "least_direct_gap_eV": 1.21, "density_g_per_cm3": 6.4, "volume_Å3_per_atom": 30.28, "magnetic_order": "none", "formation_energy_with_spin_orbit_eV_per_atom": -1.178, "band_gap_with_spin_orbit_eV": 0.65, "least_direct_gap_with_spin_orbit_eV": 0.92, "dimensions_of_bonding": 3, "is_polar": false, "nearest_neighbours_Å": {"Se–Se": 2.5, "Bi–Se": 2.7, "Ba–Se": 3.19}, "neighbours": {"Ba1": "9 Se at 3.19 to 3.77 Å", "Ba2": "9 Se at 3.20 to 3.58 Å", "Bi1 and Bi2": "6 Se at 2.70 to 3.45 Å [more Se from 3.99 Å]", "Se1": "1 Se at 2.50 Å and 4 Ba at 3.24 to 3.67 Å", "Se2": "1 Se at 2.50 Å, 2 Bi at 2.86 and 3.45 Å and 3 Ba (1 at 3.34, 1 at 3.44 and 1 at 3.77 Å)", "Se3": "5 Bi at 2.77 to 3.33 Å and 1 Ba at 3.69 Å", "Se4": "3 Bi (1 at 2.76, 1 at 2.95 and 1 at 3.20 Å) and 2 Ba at 3.43 and 3.51 Å", "Se5 and Se6": "1 Bi at 2.70 to 2.71 Å and 4 Ba at 3.19 to 3.33 Å"}, "lowest_mixture_of_other_formulas": [{"formula": "BaBi2Se4", "space_group": "P-6", "share_of_atoms": 0.7, "formation_energy_eV_per_atom": -1.04, "structure_is_by_analogy": true}, {"formula": "BaSe3", "space_group": "P-42_1m", "share_of_atoms": 0.2, "formation_energy_eV_per_atom": -1.266, "structure_is_from": "the Materials Project"}, {"formula": "BaSe", "space_group": "Fm-3m", "share_of_atoms": 0.1, "formation_energy_eV_per_atom": -2.395, "structure_is_from": "the Materials Project"}], "energy_above_that_mixture_meV_per_atom": -5}, "measured": ["Measured at an unlisted temperature: a = 4.370 Å, b = 16.000 Å and c = 17.240 Å (Zeitschrift für Naturforschung B 35, 136, 1980; COD 7221180). The relaxed volume is 0.5% larger. In the measured cell, the relaxed fractional coordinates put the farthest atom 0.34 Å from its measured place.", "Measured: band gap 0.9 eV (orthorhombic BaBiSe3 type, powder, 300 K, diffuse reflectance).", "Measured: volume 30.14 Å³/atom (diffraction)."], "structure": {"cell": {"a": 4.407, "b": 16.192, "c": 16.977}, "sites": [["Ba", "4a", 0.2421, 0.0368, 0.3316], ["Ba", "4a", 0.2152, 0.8927, 0.0913], ["Bi", "4a", 0.2408, 0.7173, 0.7044], ["Bi", "4a", 0.249, 0.6286, 0.4692], ["Se", "4a", 0.1553, 0.7652, 0.9338], ["Se", "4a", 0.1631, 0.2923, 0.6851], ["Se", "4a", 0.2018, 0.1775, 0.9047], ["Se", "4a", 0.223, 0.0997, 0.134], ["Se", "4a", 0.2338, 0.5266, 0.0274], ["Se", "4a", 0.232, 0.5657, 0.7717]], "relaxed_in": "r²SCAN+rVV10", "before_relaxation": {"source": "a measured one from the Crystallography Open Database", "space_group": "P2_12_12_1", "cell": {"a": 4.37, "b": 16, "c": 17.24}, "sites": [["Ba", "4a", 0.2411, 0.0405, 0.3327], ["Ba", "4a", 0.2413, 0.8955, 0.0961], ["Bi", "4a", 0.2377, 0.7199, 0.7047], ["Bi", "4a", 0.244, 0.6283, 0.4716], ["Se", "4a", 0.2098, 0.7633, 0.9479], ["Se", "4a", 0.2159, 0.2912, 0.6908], ["Se", "4a", 0.2304, 0.1715, 0.9051], ["Se", "4a", 0.2465, 0.0979, 0.1321], ["Se", "4a", 0.2471, 0.5292, 0.025], ["Se", "4a", 0.247, 0.5648, 0.7714]]}}, "notes_on_the_results": {"notes": ["DFT reaches this structure both by itself and after a learned potential has taken the relaxation's first steps. No distortion of lower symmetry was looked for, except any that an order of spins or orbitals brings, so the crystal may be unstable against one.", "Its formula gives only the ratio of its atoms. Judged by their distances, some form Se2 groups.", "Through its 9 Se, Ba1 shares faces with 4 Ba and 1 Bi, edges with 2 Ba and 4 Bi, and corners with 4 Ba and 5 Bi. Through its 9 Se, Ba2 shares faces with 4 Ba, edges with 4 Ba and 4 Bi, and corners with 4 Ba and 1 Bi. Through its 6 Se, Bi1 shares a face with 1 Ba, edges with 4 Ba and 5 Bi, and corners with 3 Ba and 2 Bi (Bi–Se–Bi 170 to 178°). Through its 6 Se, Bi2 shares edges with 4 Ba and 7 Bi, and corners with 3 Ba and 2 Bi (Bi–Se–Bi 170 to 178°).", "Another structure of this formula, one from Alexandria in space group P2_12_12_1 too, lies 5 meV per atom below the crystal, which counts as a tie, and has nearly the same volume.", "No moments survive from a start with parallel spins.", "The band gap is indirect, from a point near k = (0.36, 0.06, 0.06) to the zone-boundary point k = (0, 0, 0.5). The least direct gap lies at the zone-boundary point k = (0, 0, 0.5). Here k is in the reciprocal axes of the conventional cell.", "Its band edges weren't searched for again with spin–orbit coupling, so its gap with that may be too wide."]}, "run_times": {"relaxation_and_ground_state": ["The learned potential PET-MAD, first guess at the structure, which DFT may not use (40 atoms): 12 s on 4 vCPUs (AMD EPYC).", "r²SCAN+rVV10 single point, 4 runs (40 atoms): from 29 s (12 k-points) to 49 s (8 k-points, spin-polarised) on 16 vCPUs (AMD EPYC), summing to 2.7 min.", "r²SCAN+rVV10 relaxation, 2 runs (40 atoms, 13 steps): 61 s (8 k-points) and 4.8 min (40 k-points) on 16 vCPUs (AMD EPYC).", "r²SCAN+rVV10 single point with band energies, 2 runs (40 atoms, 24 k-points): 67 s (bands at 19 k-points) and 2.5 min (bands at 59 k-points) on 16 vCPUs (AMD EPYC).", "r²SCAN+rVV10+SOC single point with band energies (40 atoms, 12 k-points, bands at 14 k-points): 4.0 min on 16 vCPUs (AMD EPYC).", "Together these used 4.3 vCPU-hours."]}}